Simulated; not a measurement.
{"formula": "NaSr3Be3(BO3)3F4", "space_group": "R3m", "property": "effective masses", "method": {"name": "r²SCAN without spin–orbit coupling or phonons, as the bare bands' conductivity masses, averaged over each edge's carriers at 300 K", "program": "The DFT code and BoltzTraP2 26.3.1", "known_error": "In our tests against HSE06 with spin–orbit coupling, r²SCAN's mean masses were 8% off for the electrons of 12 semiconductors and 13% off for the holes of nine, which were mostly too light."}, "notes": ["A carrier's mass is the harmonic mean over directions.", "The distance to the next band is the least at one k-point, among the states within 0.1 eV of the edge.", "Coordinates of k are in the reciprocal axes of the conventional cell.", "The remaining notes are on the crystal's structure and ground state.", "The gap in r²SCAN is typically 20 to 30% too narrow, by our tests."], "values": {"electron_mass_mₑ": 0.54, "electron_masses_by_direction_mₑ": {"in the ab plane": 0.57, "along c": 0.49}, "electron_density_of_states_mass_mₑ": 0.54, "effective_density_of_conduction_states_at_300_K_per_cm3": 9.8e+18, "conduction_bottom_at": "Γ", "distance_to_the_next_conduction_band_eV": 1.19, "hole_mass_mₑ": 2.2, "hole_masses_by_direction_mₑ": {"in the ab plane": 2.1, "along c": 2.4}, "hole_density_of_states_mass_mₑ": 2.1, "effective_density_of_valence_states_at_300_K_per_cm3": 7.6e+19, "valence_top_at": "zone-boundary point k = (0, 1, 0.5)", "distance_to_the_next_valence_band_eV": 0.37}, "structure": {"cell": {"a": 10.506, "c": 8.373}, "sites": [["Na", "3a", 0, 0, 0.0003], ["Sr", "9b", 0.1308, 0.8692, 0.6671], ["Be", "9b", 0.242, 0.758, 0.9687], ["B", "9b", 0.1556, 0.8444, 0.1921], ["O", "9b", 0.2297, 0.7703, 0.1554], ["O", "18c", 0.0059, 0.2413, 0.2095], ["F", "3a", 0, 0, 0.2788], ["F", "9b", 0.2397, 0.7603, 0.4977]], "relaxed_in": "r²SCAN", "starting_structure": "a measured one from the Crystallography Open Database"}, "ground_state": {"method": "r²SCAN", "program": "dft", "energy_above_hull_meV_per_atom": 44, "magnetic_order": "none"}, "run_times": {"this_property": ["r²SCAN single point with band energies, 5 runs (23 atoms, 54 k-points): from 11 s (bands at 32 k-points) to 37 s (bands at 320 k-points) on 16 vCPUs (AMD EPYC), summing to 1.9 min.", "BoltzTraP2, band interpolation and Boltzmann transport (23 atoms, 4 bands, 190 irreducible k-points): 4 s on 4 vCPUs (AMD EPYC).", "Together these used 31 vCPU-minutes."]}}